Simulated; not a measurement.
{"property": "core-level binding energies and their shifts (XPS)", "surface": "β-Si₃N₄(0001) with 6.0 F and 6.0 NH per nm²", "species": "AlEt3 (triethylaluminium), after a reaction on the surface. It is split into C4H10AlF (with F from the slab, bonded to the surface's F) and C2H5 (bonded to the surface's Si). Within the adsorbate 1 Al–C bond opened. Within the slab 1 Si–F bond opened.", "structure_from": "r²SCAN+rVV10 in our DFT code relaxed it, after a search with a learned potential. That search was for the whole adsorbate and met this product on the way, so other products may lie lower, and the barrier to it wasn't calculated. In that functional it lies at -1.29 eV from the clean slab and the free adsorbate.", "series": ["Core levels of the products of the adsorption of compounds of Al on β-Si₃N₄(0001) with 6.0 F and 6.0 NH per nm², changing the ligands", "Core levels of the products of the adsorption of AlEt3 on β-Si₃N₄(0001), changing how the surface is ended"], "slab": "The slab was cut from the bulk crystal, with five atomic planes. Its lowest layers are held at the bulk's places, and their cut bonds are capped with H. Its top was annealed with the learned potential PET-MAD-S 1.6, and r²SCAN+rVV10 then chose among several forms. Here its cell has 45 Si, 60 N, 42 H, 9 F, Al and 6 C in all, on 1.50 nm², which makes 0.67 of the added species per nm². The crystal's own narrow channels run straight through the slab, to its held back. Its lowest empty level lies at its back.", "definition": "A binding energy is the energy that takes one electron out of that atom's core shell, with the other electrons relaxed and the nuclei held, as in the main line of an X-ray photoelectron spectrum (XPS). It counts from the clean face's vacuum level, with the substrate's own lines held where they are on the clean face, as spectra are aligned in practice. A measured spectrum counts from the sample's Fermi level, and so lies several eV lower, so it's the distances between the lines here, the substrate's included, that compare with one. A shift is this line less the other, so that a positive one is a higher binding energy. Its initial-state part is the change in the depth of the shell's Kohn–Sham level without a hole, and its final-state part is the rest, which is negative where the hole is better screened. Satellites, multiplets and vibrations are left out.", "method": "Plane-wave PAW DFT in VASP 6.6.1, in r²SCAN, HSE06 and PBEsol, all on that one structure, with a cutoff of 450 eV, real-space projectors, Gaussian smearing of 0.05 eV, the Γ point, and the Coulomb kernel cut off across the vacuum. The PAW files are Si_GW, N_GW, H, F, Al_GW and C. Each energy is the difference of two self-consistent total energies, with and without the hole (ΔSCF). The hole is spherical and has no spin, and the rest of the core is frozen. The runs have no spin. The electron leaves the slab. Our own classical correction turns the thin slab, with a hole in every cell, into a thick solid with one hole. It treats the hole as a charge in a layered dielectric (after Komsa and Pasquarello, Phys. Rev. Lett. 110, 095505, 2013), whose permittivity is the slab's own answer to a field in r²SCAN. With a hole the bands' fillings are held, with few or no empty bands, so VASP's warnings of too few bands and of their order are expected. The energy is minimised until a step gains under 3 meV, or for at most 16 steps (twice, if those still gain over 30), in PBEsol from the ground state's orbitals, and then in each other functional from the last one's. That aims at the state which grows out of the ground state, though where the hole pulls an empty level down, electrons can drift into it. Charges are Bader's, from critic2, and count the hole's own. They're only a rough guide to a shift, since a hole makes its atom's basin swell, and the border between two atoms of one element moves easily. So a species' gain of Bader electrons overstates what the hole draws from the slab, most of all where its atom is bonded to the surface. A bond here is a distance within about 0.4 Å of the sum of two covalent radii. For H that is 0.3 Å, so a line's fragment may be named without an H that bridges to the surface.", "scale": "The calculation gives only differences, so each functional is made to match one measured line of each element, which no shift depends on: Al 2p3/2 at 72.7 eV from the Fermi level in aluminium (as given by Preobrajenski et al., 2021), with HSE06 made to match r²SCAN on AlCl3 gas instead; C 1s at 290.84 eV in CH4 gas (as given by Wang and Chong, 2025); Si 2p3/2 at 107.1 eV in SiH4 gas (our estimate from the 107.3 eV that Ozaki et al., 2016 give for Si 2p, which we take for the doublet's centre); F 1s at 694.31 eV in HF gas (as given by Beach, 1985); N 1s at 405.52 eV in NH3 gas (as given by Jana and Herbert, 2023). ", "known_errors": "Our lab check was on OH, water and small molecules on oxides, half of them on TiO₂. r²SCAN missed 14 measured shifts between two lines of one element in one sample by 0.30 eV on average, or 11% of their mean size (HSE06 by 0.31 eV and PBEsol by 0.29 eV), and by 1.1 at most, and had the right sign in 14 of the 14 of 0.2 eV or more. It missed 4 distances between lines of unlike elements by 0.34 eV on average, or 0.16% (HSE06 by 0.26 eV and PBEsol by 0.53 eV), and by 0.5 at most. That met our own marks. It had no case like this one, with such a species on this sort of substrate, so these values' errors may be larger. The scale of Al is set in a metallic crystal, and carries over to other materials less well. On such scales r²SCAN's binding energies of gases were off from measurements by -0.1 to +0.1 eV for Sn, -1.2 to -0.3 eV for Ti, -1.1 to -0.3 eV for Cr, +0.3 to +0.4 eV for Fe and +0.2 to +0.9 eV for Co (at most 0.3%), and no other element was tested. A distance between such a line and another element's has that error too, and shifts between like compounds should be surer. On the molecules by which we chose the PAW files, r²SCAN's shifts differed on average from those of all-electron PySCF, whose whole core relaxes, by 0.15 eV for Al (6%; 6 molecules; 0.09 eV in the final-state part alone), 0.05 eV for C (1%; 10 molecules; 0.03 eV in the final-state part alone), 0.18 eV for Si (7%; 6 molecules; 0.11 eV in the final-state part alone), 0.03 eV for F (3%; 8 molecules; 0.01 eV in the final-state part alone) and 0.04 eV for N (1%; 8 molecules; 0.02 eV in the final-state part alone). In tests on a few insulators and semiconductors, a line moved by 0.03 eV on average and 0.16 at most with the holes twice as far apart, at the same coverage (21 holes, in PBEsol); by 0.03 eV on average and 0.10 at most with a thicker slab (9 holes, in PBEsol); by 0.01 eV on average and 0.08 at most with a finer k-mesh (15 holes, in PBEsol); by 0.03 eV on average and 0.13 at most with a cutoff of 600 eV and exact projectors (9 holes, in r²SCAN). Between our thin slabs of one compound, the distance of the substrate's own lines from each other varies by up to about 0.4 eV (0.7 in SrTiO₃). No shift of a surface species from a free molecule was checked against measurements, and such a one also has the error of the face's vacuum level. The lines are for this coverage, and include the field of the species in the other cells. In three PBEsol tests outside metals, a quarter of the coverage moved a line by 0.14 to 0.37 eV, or 14 to 27% of the species' change to the vacuum level. A line also depends on its structure: bonds 0.02 Å shorter moved one molecule's Hf 4f by 0.22 eV.", "substrate": {"about": "Its own lines are of a hole on one atom near the clean slab's middle, which is only 4 Å under its outermost atoms, moved by their initial-state shifts to the mean of that element's atoms there.", "binding_energy_eV": {"Si 2p3/2": {"r²SCAN": 106.79, "HSE06": 106.86, "PBEsol": 106.63}, "N 1s": {"r²SCAN": 402.71, "HSE06": 402.8, "PBEsol": 402.81}}, "standard_deviation_of_those_atoms'_levels_in_r²SCAN_eV": {"Si": 0.01, "N": 0.11}, "electronic_permittivity_in_the_slab's_middle_in_r²SCAN": 4.0, "change_of_the_vacuum_level_from_the_clean_face's_in_r²SCAN_eV": 0.02}, "lines": [{"line": "Al 2p3/2", "atom": "Al1", "which_is": "Al in C4H10Al, bonded to 2 C, and to 2 F of the surface", "atoms_like_it_with_itself": 1, "bond_lengths_ang": {"C": [1.95, 1.96], "surface F": [1.68, 2.05]}, "height_over_the_clean_face's_outermost_heavy_atom_ang": 2.0, "binding_energy_eV": {"r²SCAN": 78.88, "HSE06": 78.87, "PBEsol": 78.75}, "shifts": [{"from": "free AlEt3's Al bonded to 3 C", "eV": {"r²SCAN": -0.02, "HSE06": -0.01, "PBEsol": -0.12}, "initial-state_part_in_r²SCAN_eV": 0.52, "final-state_part_in_r²SCAN_eV": -0.54}], "in_r²SCAN": {"bader_charge_without_and_with_the_hole_e": [2.35, 2.51], "species'_gain_of_bader_electrons_with_the_hole": 0.19, "correction_for_the_hole's_images_already_included_eV": 2.46}}, {"line": "C 1s", "atom": "C2", "which_is": "C in C2H5, bonded to 2 H and C, and to Si of the surface", "atoms_like_it_with_itself": 1, "bond_lengths_ang": {"H": [1.09, 1.1], "C": [1.53], "surface Si": [1.86]}, "height_over_the_clean_face's_outermost_heavy_atom_ang": 0.5, "binding_energy_eV": {"r²SCAN": 289.35, "HSE06": 289.42, "PBEsol": 289.42}, "shifts": [{"from": "free AlEt3's C bonded to 2 H, C and Al", "eV": {"r²SCAN": -0.01, "HSE06": 0.03, "PBEsol": -0.06}, "initial-state_part_in_r²SCAN_eV": 1.06, "final-state_part_in_r²SCAN_eV": -1.07}], "in_r²SCAN": {"bader_charge_without_and_with_the_hole_e": [-0.69, -1.39], "species'_gain_of_bader_electrons_with_the_hole": 0.24, "correction_for_the_hole's_images_already_included_eV": 2.2}}, {"line": "C 1s", "atom": "C3", "which_is": "C in C4H10Al, bonded to 2 H, C and Al", "atoms_like_it_with_itself": 2, "bond_lengths_ang": {"H": [1.09, 1.1], "C": [1.54], "Al": [1.95]}, "height_over_the_clean_face's_outermost_heavy_atom_ang": 2.5, "binding_energy_eV": {"r²SCAN": 288.57, "HSE06": 288.63, "PBEsol": 288.68}, "shifts": [{"from": "free AlEt3's C bonded to 2 H, C and Al", "eV": {"r²SCAN": -0.79, "HSE06": -0.77, "PBEsol": -0.8}, "initial-state_part_in_r²SCAN_eV": -0.07, "final-state_part_in_r²SCAN_eV": -0.72}], "in_r²SCAN": {"bader_charge_without_and_with_the_hole_e": [-0.65, -1.32], "species'_gain_of_bader_electrons_with_the_hole": 0.09, "range_of_the_like_atoms'_initial-state_shifts_from_this_one_eV": [0.0, 0.12], "correction_for_the_hole's_images_already_included_eV": 2.49}}, {"line": "C 1s", "atom": "C4", "which_is": "C in C2H5, bonded to 3 H and C", "atoms_like_it_with_itself": 1, "bond_lengths_ang": {"H": [1.09, 1.09, 1.1], "C": [1.53]}, "height_over_the_clean_face's_outermost_heavy_atom_ang": 1.1, "binding_energy_eV": {"r²SCAN": 290.23, "HSE06": 290.26, "PBEsol": 290.21}, "shifts": [{"from": "free AlEt3's C bonded to 3 H and C", "eV": {"r²SCAN": -0.12, "HSE06": -0.09, "PBEsol": -0.16}, "initial-state_part_in_r²SCAN_eV": 0.98, "final-state_part_in_r²SCAN_eV": -1.1}], "in_r²SCAN": {"bader_charge_without_and_with_the_hole_e": [0.01, -1.09], "species'_gain_of_bader_electrons_with_the_hole": 0.15, "correction_for_the_hole's_images_already_included_eV": 2.26}}, {"line": "C 1s", "atom": "C5", "which_is": "C in C4H10Al, bonded to 3 H and C", "atoms_like_it_with_itself": 2, "bond_lengths_ang": {"H": [1.09, 1.09, 1.09], "C": [1.54]}, "height_over_the_clean_face's_outermost_heavy_atom_ang": 4.4, "binding_energy_eV": {"r²SCAN": 289.81, "HSE06": 289.84, "PBEsol": 289.84}, "shifts": [{"from": "free AlEt3's C bonded to 3 H and C", "eV": {"r²SCAN": -0.53, "HSE06": -0.51, "PBEsol": -0.53}, "initial-state_part_in_r²SCAN_eV": 0.12, "final-state_part_in_r²SCAN_eV": -0.65}], "in_r²SCAN": {"bader_charge_without_and_with_the_hole_e": [0.07, -1.06], "species'_gain_of_bader_electrons_with_the_hole": 0.09, "range_of_the_like_atoms'_initial-state_shifts_from_this_one_eV": [0.0, 0.07], "correction_for_the_hole's_images_already_included_eV": 2.71}}, {"line": "Si 2p3/2", "atom": "Si6", "which_is": "surface Si bonded to 3 N, and to C of the species", "atoms_like_it_with_itself": 1, "bond_lengths_ang": {"N": [1.72, 1.74, 1.75], "species C": [1.86]}, "height_over_the_clean_face's_outermost_heavy_atom_ang": -1.2, "binding_energy_eV": {"r²SCAN": 106.4, "HSE06": 106.46, "PBEsol": 106.29}, "shifts": [{"from": "the substrate's own line", "eV": {"r²SCAN": -0.39, "HSE06": -0.39, "PBEsol": -0.34}, "initial-state_part_in_r²SCAN_eV": -0.51, "final-state_part_in_r²SCAN_eV": 0.12}], "in_r²SCAN": {"bader_charge_without_and_with_the_hole_e": [3.0, 2.69], "correction_for_the_hole's_images_already_included_eV": 2.03}}, {"line": "F 1s", "atom": "F7", "which_is": "surface F bonded to Al of the species", "atoms_like_it_with_itself": 1, "bond_lengths_ang": {"species Al": [1.68]}, "hydrogen_bonds": ["accepted from N, 2.03 Å from the H"], "height_over_the_clean_face's_outermost_heavy_atom_ang": 1.5, "binding_energy_eV": {"r²SCAN": 690.08, "HSE06": 689.99, "PBEsol": 690.04}, "in_r²SCAN": {"bader_charge_without_and_with_the_hole_e": [-0.86, -0.02], "correction_for_the_hole's_images_already_included_eV": 2.38}}, {"line": "F 1s", "atom": "F8", "which_is": "surface F bonded to Si, and to Al of the species", "atoms_like_it_with_itself": 1, "bond_lengths_ang": {"Si": [1.66], "species Al": [2.05]}, "height_over_the_clean_face's_outermost_heavy_atom_ang": 0.1, "binding_energy_eV": {"r²SCAN": 692.86, "HSE06": 692.79, "PBEsol": 692.68}, "in_r²SCAN": {"bader_charge_without_and_with_the_hole_e": [-0.9, -0.1], "correction_for_the_hole's_images_already_included_eV": 2.18}}], "agreement_of_the_functionals": {"shifts_whose_sign_they_agree_on": 3, "shifts_whose_sign_they_disagree_on": 0, "other_shifts_within_0.1_eV_of_zero_in_one_or_more": 3, "their_mean_span": "0.06 eV, or 20% of the shifts' mean size"}, "clean_face's_top_atoms'_binding_energies_in_r²SCAN_eV": ["F bonded to Si, 0.0 Å deep: 691.83", "Si bonded to F and 3 N, 1.3 Å deep: 107.45", "Si bonded to 4 N, 2.7 Å deep: 106.91"], "structure": {"about": "In Å, with z along the outward normal. The atoms with lines are numbered, and the rest of the species and the slab's nearest atoms follow.", "cell_ang": [[13.158, 0.0, 0.0], [-6.579, 11.395, 0.0], [0.0, 0.0, 24.0]], "atoms": ["Al1 0.00 0.00 0.00", "C2 -2.92 3.16 -1.53", "C3 0.54 -1.82 0.47", "C4 -3.37 4.46 -0.87", "C5 -1.59 0.54 2.37", "Si6 -3.51 2.53 -3.18", "F7 1.25 1.03 -0.47", "F8 -0.62 -0.18 -1.94", "C -1.57 0.80 0.85", "H -2.49 0.95 2.85", "H -1.57 -0.53 2.59", "H -0.73 0.99 2.86", "H -1.60 1.88 0.67", "H -2.49 0.40 0.40", "C -0.60 -2.84 0.53", "H -1.16 -2.90 -0.41", "H -0.25 -3.86 0.74", "H -1.33 -2.59 1.30", "H 1.02 -1.77 1.46", "H 1.33 -2.16 -0.20", "H -4.45 4.46 -0.69", "H -2.89 4.59 0.10", "H -3.14 5.35 -1.46", "H -1.83 3.08 -1.53", "H -3.26 2.33 -0.89", "Si 0.33 -0.16 -3.30", "N -2.84 0.95 -3.31", "N -5.23 2.30 -3.12", "N -3.04 3.31 -4.68", "H 1.63 1.51 -2.40", "H -1.40 5.14 -2.50", "H -1.47 -2.83 -2.43", "H -5.01 5.42 -2.44", "H -2.90 0.39 -2.47", "F -5.38 7.47 -2.01", "N -0.99 4.69 -3.31", "N 1.35 -1.51 -3.11", "N 1.25 1.24 -3.30", "N -0.65 -0.15 -4.71", "F -3.07 -4.23 -2.00", "N -5.34 5.04 -3.32", "N -0.99 -2.95 -3.31", "H -2.78 8.07 -2.44", "Si -3.51 2.49 -6.14", "Si -5.88 0.72 -3.27", "Si -6.28 3.64 -3.28", "Si -2.02 4.69 -4.68", "F 1.18 3.69 -2.00", "Si -2.37 0.07 -4.68"]}, "run_times": ["the ground state of a slab in VASP, in PBEsol and then r²SCAN and then HSE06, with its answer to a field (163 atoms): 1,362 s on 16 vCPUs (Intel Xeon).", "a core hole of a slab in VASP, in PBEsol and then r²SCAN and then HSE06, 8 runs (163 atoms): 719 to 1,330 s each on 16 vCPUs (AMD EPYC, Intel Xeon)."]}